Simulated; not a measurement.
{"series": "Responses to fields and strains: ZrO2 with 1 X on cation sites, 1 Gd on cation sites and 1 anion vacancy, in a cell of 32 formula units, stress-free", "what_changes": "the element X", "about": "These values are gathered from the members' own records, and the series may have further members that aren't given here. A pair of members is compared in the methods that have both. The methods disagree on it if two put it in opposite orders, each by more than any stated margin, and it's otherwise too close to tell if one is within that margin. Signs are counted likewise. A percentage is null where the mean size is within the margin. Agreement between methods doesn't show that they're right.", "quantities": [{"quantity": "the polar phase's mean static permittivity", "methods_and_checks": ["DFT, for one domain at 0 K, from structures that the learned potential PET-MAD proposed. Each functional has its own relaxations. Against measurements, the static permittivity of stress-free cells in r²SCAN+rVV10 had errors of −31 to +145% (8 values) in HfO2 and its alloys and −11 to +27% (6 values) in ZrO2 and its alloys."], "members": [{"member": "La", "r²SCAN+rVV10": 25.6, "r²SCAN": 26.5, "PBEsol": 26.9, "LDA": 25.2, "HSE06": 25.5}, {"member": "Al", "r²SCAN+rVV10": 25.5, "r²SCAN": 26.3, "PBEsol": 26.8, "LDA": 25.1, "HSE06": 25.4}, {"member": "Y", "r²SCAN+rVV10": 25.3, "r²SCAN": 26.1, "PBEsol": 26.6, "LDA": 25.0, "HSE06": 25.1}], "agreement": {"margin": 0.3, "all methods": {"on_each_member's_sign": {"agree": 3, "disagree": 0}, "on_each_pair's_order": {"agree": 0, "disagree": 0, "too_close_to_tell": 3}}, "r²SCAN against r²SCAN+rVV10": {"on_each_member's_sign": {"agree": 3, "disagree": 0}, "on_each_pair's_order": {"agree": 0, "disagree": 0, "too_close_to_tell": 3}, "mean_difference": 0.833, "mean_absolute_difference_as_percent_of_the_mean_size": 3.3, "mean_absolute_difference_in_changes_between_members_as_percent_of_their_mean_size": null}, "PBEsol against r²SCAN+rVV10": {"on_each_member's_sign": {"agree": 3, "disagree": 0}, "on_each_pair's_order": {"agree": 0, "disagree": 0, "too_close_to_tell": 3}, "mean_difference": 1.3, "mean_absolute_difference_as_percent_of_the_mean_size": 5.1, "mean_absolute_difference_in_changes_between_members_as_percent_of_their_mean_size": null}, "LDA against r²SCAN+rVV10": {"on_each_member's_sign": {"agree": 3, "disagree": 0}, "on_each_pair's_order": {"agree": 0, "disagree": 0, "too_close_to_tell": 3}, "mean_difference": -0.367, "mean_absolute_difference_as_percent_of_the_mean_size": 1.4, "mean_absolute_difference_in_changes_between_members_as_percent_of_their_mean_size": null}, "HSE06 against r²SCAN+rVV10": {"on_each_member's_sign": {"agree": 3, "disagree": 0}, "on_each_pair's_order": {"agree": 0, "disagree": 0, "too_close_to_tell": 3}, "mean_difference": -0.133, "mean_absolute_difference_as_percent_of_the_mean_size": 0.5, "mean_absolute_difference_in_changes_between_members_as_percent_of_their_mean_size": null}}}, {"quantity": "the polar phase's e33, in C/m²", "methods_and_checks": ["DFT, for one domain at 0 K, from structures that the learned potential PET-MAD proposed. Each functional has its own relaxations. Signs are for an axis along the polarisation, as counted from the fluorite structure. This quantity wasn't checked against measurements in HfO2 or ZrO2."], "members": [{"member": "La", "r²SCAN+rVV10": -1.76, "r²SCAN": -1.55, "PBEsol": -1.63, "LDA": -1.89, "HSE06": -1.45}, {"member": "Al", "r²SCAN+rVV10": -1.68, "r²SCAN": -1.5, "PBEsol": -1.59, "LDA": -1.84, "HSE06": -1.43}, {"member": "Y", "r²SCAN+rVV10": -1.59, "r²SCAN": -1.38, "PBEsol": -1.46, "LDA": -1.7, "HSE06": -1.27}], "agreement": {"margin": 0.015, "all methods": {"on_each_member's_sign": {"agree": 3, "disagree": 0}, "on_each_pair's_order": {"agree": 3, "disagree": 0}}, "r²SCAN against r²SCAN+rVV10": {"on_each_member's_sign": {"agree": 3, "disagree": 0}, "on_each_pair's_order": {"agree": 3, "disagree": 0}, "mean_difference": 0.2, "mean_absolute_difference_as_percent_of_the_mean_size": 11.9, "mean_absolute_difference_in_changes_between_members_as_percent_of_their_mean_size": 17.6}, "PBEsol against r²SCAN+rVV10": {"on_each_member's_sign": {"agree": 3, "disagree": 0}, "on_each_pair's_order": {"agree": 3, "disagree": 0}, "mean_difference": 0.117, "mean_absolute_difference_as_percent_of_the_mean_size": 7.0, "mean_absolute_difference_in_changes_between_members_as_percent_of_their_mean_size": 23.5}, "LDA against r²SCAN+rVV10": {"on_each_member's_sign": {"agree": 3, "disagree": 0}, "on_each_pair's_order": {"agree": 3, "disagree": 0}, "mean_difference": -0.133, "mean_absolute_difference_as_percent_of_the_mean_size": 8.0, "mean_absolute_difference_in_changes_between_members_as_percent_of_their_mean_size": 29.4}, "HSE06 against r²SCAN+rVV10": {"on_each_member's_sign": {"agree": 3, "disagree": 0}, "on_each_pair's_order": {"agree": 3, "disagree": 0}, "mean_difference": 0.293, "mean_absolute_difference_as_percent_of_the_mean_size": 17.5, "mean_absolute_difference_in_changes_between_members_as_percent_of_their_mean_size": 41.2}}}, {"quantity": "the polar phase's d33 with its plane clamped, in pm/V", "methods_and_checks": ["DFT, for one domain at 0 K, from structures that the learned potential PET-MAD proposed. Each functional has its own relaxations. Signs are for an axis along the polarisation, as counted from the fluorite structure. This quantity wasn't checked against measurements in HfO2 or ZrO2."], "members": [{"member": "La", "r²SCAN+rVV10": -5.07, "r²SCAN": -4.39, "PBEsol": -4.81, "LDA": -5.42, "HSE06": -3.94}, {"member": "Al", "r²SCAN+rVV10": -4.56, "r²SCAN": -4.07, "PBEsol": -4.47, "LDA": -4.97, "HSE06": -3.75}, {"member": "Y", "r²SCAN+rVV10": -4.4, "r²SCAN": -3.76, "PBEsol": -4.13, "LDA": -4.65, "HSE06": -3.32}], "agreement": {"margin": 0.05, "all methods": {"on_each_member's_sign": {"agree": 3, "disagree": 0}, "on_each_pair's_order": {"agree": 3, "disagree": 0}}, "r²SCAN against r²SCAN+rVV10": {"on_each_member's_sign": {"agree": 3, "disagree": 0}, "on_each_pair's_order": {"agree": 3, "disagree": 0}, "mean_difference": 0.603, "mean_absolute_difference_as_percent_of_the_mean_size": 12.9, "mean_absolute_difference_in_changes_between_members_as_percent_of_their_mean_size": 28.4}, "PBEsol against r²SCAN+rVV10": {"on_each_member's_sign": {"agree": 3, "disagree": 0}, "on_each_pair's_order": {"agree": 3, "disagree": 0}, "mean_difference": 0.207, "mean_absolute_difference_as_percent_of_the_mean_size": 4.4, "mean_absolute_difference_in_changes_between_members_as_percent_of_their_mean_size": 26.9}, "LDA against r²SCAN+rVV10": {"on_each_member's_sign": {"agree": 3, "disagree": 0}, "on_each_pair's_order": {"agree": 3, "disagree": 0}, "mean_difference": -0.337, "mean_absolute_difference_as_percent_of_the_mean_size": 7.2, "mean_absolute_difference_in_changes_between_members_as_percent_of_their_mean_size": 23.9}, "HSE06 against r²SCAN+rVV10": {"on_each_member's_sign": {"agree": 3, "disagree": 0}, "on_each_pair's_order": {"agree": 3, "disagree": 0}, "mean_difference": 1.01, "mean_absolute_difference_as_percent_of_the_mean_size": 21.5, "mean_absolute_difference_in_changes_between_members_as_percent_of_their_mean_size": 47.8}}}, {"quantity": "the tetragonal phase's mean static permittivity", "methods_and_checks": ["DFT, for one domain at 0 K, from structures that the learned potential PET-MAD proposed. Each functional has its own relaxations. Against measurements, the static permittivity of stress-free cells in r²SCAN+rVV10 had errors of −31 to +145% (8 values) in HfO2 and its alloys and −11 to +27% (6 values) in ZrO2 and its alloys."], "members": [{"member": "La", "r²SCAN+rVV10": 46.8, "r²SCAN": 54.0, "PBEsol": 50.3, "LDA": 38.9, "HSE06": 49.5}, {"member": "Al", "r²SCAN+rVV10": 41.9, "r²SCAN": 49.3, "PBEsol": 44.8, "LDA": 36.4, "HSE06": 47.2}, {"member": "Y", "r²SCAN+rVV10": 41.3, "r²SCAN": 47.2, "PBEsol": 43.6, "LDA": 35.9, "HSE06": 44.1}], "agreement": {"margin": 0.4, "all methods": {"on_each_member's_sign": {"agree": 3, "disagree": 0}, "on_each_pair's_order": {"agree": 3, "disagree": 0}}, "r²SCAN against r²SCAN+rVV10": {"on_each_member's_sign": {"agree": 3, "disagree": 0}, "on_each_pair's_order": {"agree": 3, "disagree": 0}, "mean_difference": 6.83, "mean_absolute_difference_as_percent_of_the_mean_size": 15.8, "mean_absolute_difference_in_changes_between_members_as_percent_of_their_mean_size": 27.3}, "PBEsol against r²SCAN+rVV10": {"on_each_member's_sign": {"agree": 3, "disagree": 0}, "on_each_pair's_order": {"agree": 3, "disagree": 0}, "mean_difference": 2.9, "mean_absolute_difference_as_percent_of_the_mean_size": 6.7, "mean_absolute_difference_in_changes_between_members_as_percent_of_their_mean_size": 21.8}, "LDA against r²SCAN+rVV10": {"on_each_member's_sign": {"agree": 3, "disagree": 0}, "on_each_pair's_order": {"agree": 3, "disagree": 0}, "mean_difference": -6.27, "mean_absolute_difference_as_percent_of_the_mean_size": 14.5, "mean_absolute_difference_in_changes_between_members_as_percent_of_their_mean_size": 45.5}, "HSE06 against r²SCAN+rVV10": {"on_each_member's_sign": {"agree": 3, "disagree": 0}, "on_each_pair's_order": {"agree": 3, "disagree": 0}, "mean_difference": 3.6, "mean_absolute_difference_as_percent_of_the_mean_size": 8.3, "mean_absolute_difference_in_changes_between_members_as_percent_of_their_mean_size": 47.3}}}, {"quantity": "the monoclinic phase's mean static permittivity", "methods_and_checks": ["DFT, for one domain at 0 K, from structures that the learned potential PET-MAD proposed. Each functional has its own relaxations. Against measurements, the static permittivity of stress-free cells in r²SCAN+rVV10 had errors of −31 to +145% (8 values) in HfO2 and its alloys and −11 to +27% (6 values) in ZrO2 and its alloys."], "members": [{"member": "La", "r²SCAN+rVV10": 20.2, "r²SCAN": 20.6, "PBEsol": 21.1, "LDA": 19.8, "HSE06": 19.8}, {"member": "Al", "r²SCAN+rVV10": 19.7, "r²SCAN": 20.1, "PBEsol": 20.8, "LDA": 19.5, "HSE06": 19.4}, {"member": "Y", "r²SCAN+rVV10": 19.4, "r²SCAN": 19.8, "PBEsol": 20.3, "LDA": 19.1, "HSE06": 19.1}], "agreement": {"margin": 0.2, "all methods": {"on_each_member's_sign": {"agree": 3, "disagree": 0}, "on_each_pair's_order": {"agree": 3, "disagree": 0}}, "r²SCAN against r²SCAN+rVV10": {"on_each_member's_sign": {"agree": 3, "disagree": 0}, "on_each_pair's_order": {"agree": 3, "disagree": 0}, "mean_difference": 0.4, "mean_absolute_difference_as_percent_of_the_mean_size": 2.0, "mean_absolute_difference_in_changes_between_members_as_percent_of_their_mean_size": 0.0}, "PBEsol against r²SCAN+rVV10": {"on_each_member's_sign": {"agree": 3, "disagree": 0}, "on_each_pair's_order": {"agree": 3, "disagree": 0}, "mean_difference": 0.967, "mean_absolute_difference_as_percent_of_the_mean_size": 4.9, "mean_absolute_difference_in_changes_between_members_as_percent_of_their_mean_size": 25.0}, "LDA against r²SCAN+rVV10": {"on_each_member's_sign": {"agree": 3, "disagree": 0}, "on_each_pair's_order": {"agree": 3, "disagree": 0}, "mean_difference": -0.3, "mean_absolute_difference_as_percent_of_the_mean_size": 1.5, "mean_absolute_difference_in_changes_between_members_as_percent_of_their_mean_size": 25.0}, "HSE06 against r²SCAN+rVV10": {"on_each_member's_sign": {"agree": 3, "disagree": 0}, "on_each_pair's_order": {"agree": 3, "disagree": 0}, "mean_difference": -0.333, "mean_absolute_difference_as_percent_of_the_mean_size": 1.7, "mean_absolute_difference_in_changes_between_members_as_percent_of_their_mean_size": 12.5}}}]}